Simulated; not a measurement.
{"what": "The passage of one Zr atom through monolayer h-BN with a single B vacancy whose 3 rim atoms are replaced by O.", "series": ["Metals through monolayer h-BN with a single B vacancy whose 3 rim atoms are replaced by O (the metal changes)", "Zr through openings in monolayer h-BN (the opening changes)"], "method": "Plane-wave PAW DFT in our DFT code, with a smooth cutoff about 540 eV, Gaussian smearing of 0.01 eV, a dipole correction and a search for lower electronic states at each minimum and top. Structures, and every value that names no other method, are from r²SCAN+rVV10 on Γ alone, at its own lattice constant. The values of HSE06+rVV10, rev-vdW-DF2, RPBE are single points at those structures, and not their own minima or saddles. HSE06's rVV10 has our DFT code's own fitted damping. RPBE has no dispersion. The periodic cell is neutral, with one guest, and the sheet free-standing, with no substrate, metal film or field. Energies are static, with no zero-point or thermal terms, and with collinear spin and no spin–orbit coupling.", "search": "The learned potential PET-MAD-S 1.6 proposed the structures: it dropped the atom on up to ten spots of each face (or of one, where they're alike) and put it at 16 random places in the sheet, all within 2.3 Å of the defect's middle, and relaxed 15 ways through, of which 2 had their minima relaxed in DFT. The minima and tops given here were then relaxed in r²SCAN+rVV10, with every atom free and the cell fixed, the tops by a climbing elastic band. The atom was also dropped into the widest channel in r²SCAN+rVV10 itself. The path is the lowest over all those hops, which may be joined through copies by symmetry. Hops that looked far lower than the highest weren't climbed. No path was tried on which the atom stays behind in place of one of the sheet's, so a lower route may exist.", "lab_check": "The barriers are unchecked, as we found no measured one for a metal's passage through a known opening. Against related measurements, mostly on supported sheets or bulk crystals, r²SCAN+rVV10 missed two of our marks. Taking a top under the free atom's energy plus 0.3 eV as passable, it gave 4 of 5 reported outcomes (3 of them inferred with DFT's help), but not the only one that was blocked, Au at bilayer silica. For K on graphene it gave a binding 46% (0.46 eV) stronger, and a height just over 7% lower, than those on graphite, against marks of 25% and 7%. It met our marks on 6 bond lengths in graphene's holes (1.2% off on average; 4 are EXAFS fits of N-doped carbon powders) and on adatoms' sites and magnetism (5 of 6 right, but not Co's site).", "known_errors": "The search can miss a lower path or minimum. A second one, with other random starts and twice the effort, moved 5 of 58 random cases' barriers by over 0.1 eV: one down by 0.4 eV (53%), and four up by 8 to 14%. Another learned potential led DFT to a barrier over 0.1 eV lower in 2 of 27 (by 4 to 5%), and to such a deeper minimum in 1 of 28 (by 7% of its binding). Cells about twice as large moved 10 barriers by 0.05 eV on average (1.5% of their mean, but 45% of the smallest), and their binding energies by up to 7%, though the cases that depend most on the k-mesh weren't among them. In 4 cases VASP, on the same structures, differed by up to 0.02 eV in the barrier (at most 8%) and up to 0.13 eV in the binding energy (29% of that one).", "definitions": "A minimum counts if the guest has pulled none of the sheet's atoms from its place and lies within 3.1 Å of the defect's axis, or else only where no other was found. A landing is the lowest such one that an atom dropped from that side relaxed into, which can lie within the sheet, or at which the proposed paths stopped at over 0.5 Å from the middle on that side, if the way from there has the same top. A barrier is the path's top over that landing, so it leaves out the energy to get away again afterwards. The binding energy is the free atom's and the empty sheet's, less that of the deepest minimum that counts, which needn't lie on the path. A height is over the sheet's middle plane, as that lies about the atom. The solid metal is hcp Zr.", "empty_sheet": {"cell": "O3B35N33", "unstrained_lattice_constant_A": 2.499, "faces_are_alike": true, "widest_straight_channel_radius_to_the_nuclei_A": 1.54, "buckling_A": 0.01, "cell_moment_muB": {"r²SCAN+rVV10": 0.0, "HSE06+rVV10": 0.0, "rev-vdW-DF2": 0.0, "RPBE": 0.0}, "highest_filled_and_lowest_empty_level_from_the_upper_vacuum_eV": {"r²SCAN+rVV10": [-6.14, -0.83], "HSE06+rVV10": [-6.69, -1.02]}, "about": "This is the lowest form that was found from starts near the plain cut. One whose atoms have hopped to other sites could be lower.", "largest_move_as_the_opening_relaxed_A": 0.1}, "free_atom_moment_muB": {"r²SCAN+rVV10": 4.0, "HSE06+rVV10": 4.0, "rev-vdW-DF2": 2.0, "RPBE": 2.0}, "outcome": "A trap lies on the path, out of which the atom has to climb about 1.7 eV in r²SCAN+rVV10, more than the barrier from above. The highest hop stays outside the sheet, on one face, so the crossing itself is easier than the barrier. In r²SCAN+rVV10 the cell's moment is 4 μB at the upper landing and 2 at the top, so the barrier assumes that the spin changes freely on the way. In its deepest minimum the guest has opened a bond of the sheet, and pushed one O 2.4 Å from its site. That minimum still counts, as each atom keeps at least half of its bonds.", "energies": {"barrier_from_above_eV": {"r²SCAN+rVV10": 1.24, "HSE06+rVV10": 1.21, "rev-vdW-DF2": 0.85, "RPBE": 0.68}, "binding_energy_eV": {"r²SCAN+rVV10": 1.73, "HSE06+rVV10": 1.76, "rev-vdW-DF2": 2.23, "RPBE": 1.61}, "top_over_the_free_atom_eV": {"r²SCAN+rVV10": -0.04, "HSE06+rVV10": -0.08, "rev-vdW-DF2": -0.48, "RPBE": 0.1}, "top_over_the_deepest_minimum_eV": {"r²SCAN+rVV10": 1.69, "HSE06+rVV10": 1.68, "rev-vdW-DF2": 1.75, "RPBE": 1.71}, "deepest_minimum_over_the_solid_metal_eV": {"r²SCAN+rVV10": 4.23}, "top_over_the_solid_metal_eV": {"r²SCAN+rVV10": 5.92}, "deepest_minimum_over_an_adatom_on_the_perfect_sheet_eV": {"r²SCAN+rVV10": -0.71, "HSE06+rVV10": -0.65, "rev-vdW-DF2": -1.14, "RPBE": -1.15}, "top_over_an_adatom_on_the_perfect_sheet_eV": {"r²SCAN+rVV10": 0.98, "HSE06+rVV10": 1.03, "rev-vdW-DF2": 0.61, "RPBE": 0.57}}, "agreement": {"barrier_from_above": "The 4 functionals span 0.56 eV (45% of r²SCAN+rVV10's value), and agree on the sign.", "binding_energy": "The 4 functionals span 0.62 eV (36% of r²SCAN+rVV10's value), and agree on the sign.", "top_over_the_free_atom": "The 4 functionals span 0.58 eV, and differ in sign."}, "landing_from_above": {"height_A": 1.77, "nearest_neighbours_A": {"O": [2.33, 2.42, 2.42], "B": [2.77, 2.77]}, "guest_hirshfeld_moment_muB": 3.03, "guest_bader_charge_e": 0.47, "largest_move_of_a_sheet_atom_A": 0.3, "cell_moment_muB": {"r²SCAN+rVV10": 4.0, "HSE06+rVV10": 4.0, "rev-vdW-DF2": 3.95, "RPBE": 4.0}, "highest_filled_and_lowest_empty_level_from_the_upper_vacuum_eV": {"r²SCAN+rVV10": [-2.75, -1.91], "HSE06+rVV10": [-3.02, -1.98]}}, "deepest_minimum": {"height_A": -1.24, "nearest_neighbours_A": {"O": [1.92, 2.3, 2.35], "B": [2.27, 2.46]}, "guest_hirshfeld_moment_muB": 0.31, "guest_bader_charge_e": 1.45, "sheet_bonds_opened": ["B–O from 1.37 to 2.96 Å"], "largest_move_of_a_sheet_atom_A": 2.45, "cell_moment_muB": {"r²SCAN+rVV10": 0.0, "HSE06+rVV10": 0.0, "rev-vdW-DF2": 0.0, "RPBE": 0.0}, "highest_filled_and_lowest_empty_level_from_the_upper_vacuum_eV": {"r²SCAN+rVV10": [-3.08, -2.01], "HSE06+rVV10": [-3.35, -1.89]}}, "top_of_the_path": {"height_A": 1.88, "nearest_neighbours_A": {"O": [1.98, 2.32], "B": [2.23, 2.71]}, "guest_hirshfeld_moment_muB": 1.63, "guest_bader_charge_e": 1.02, "sheet_bonds_opened": ["B–O from 1.37 to 2.18 Å"], "largest_move_of_a_sheet_atom_A": 1.25, "cell_moment_muB": {"r²SCAN+rVV10": 2.0, "HSE06+rVV10": 2.0, "rev-vdW-DF2": 2.0, "RPBE": 2.0}, "highest_filled_and_lowest_empty_level_from_the_upper_vacuum_eV": {"r²SCAN+rVV10": [-3.06, -2.17], "HSE06+rVV10": [-3.31, -1.83]}, "energy_of_bending_the_sheet_alone_eV": 4.82}, "path": {"about": "From above to below, in r²SCAN+rVV10. Energies count from the landing from above, and the images' include the smearing's entropy.", "steps": [{"minimum_eV": 0.0, "height_A": 1.77, "nearest_neighbours_A": {"O": [2.33, 2.42, 2.42], "B": [2.77, 2.77]}}, {"hop": "climbed", "top_eV": 0.08, "images_height_A": [1.77, 1.77, 1.72, 1.66, 1.66], "images_eV": [0.0, 0.0, 0.08, 0.03, 0.03], "images_cell_moment_muB": [4.0, 4.0, 4.0, 2.0, 2.0]}, {"minimum_eV": 0.03, "height_A": 1.66, "nearest_neighbours_A": {"O": [2.26, 2.31, 2.39], "B": [2.43]}}, {"hop": "a copy of another by symmetry", "top_eV": 1.24, "images_height_A": [1.66, 1.86, 1.72, 1.88, 1.51, 1.24], "images_eV": [0.03, 0.03, 0.13, 1.24, 0.02, -0.45], "images_cell_moment_muB": [2.0, 4.0, 2.0, 2.0, 0.0, 0.0]}, {"minimum_eV": -0.45, "height_A": 1.24, "nearest_neighbours_A": {"O": [1.92, 2.3, 2.35], "B": [2.27, 2.46]}}, {"hop": "climbed", "top_eV": 0.13, "images_height_A": [1.24, 1.07, 0.44, 0.02, -0.49, -1.04, -1.24], "images_eV": [-0.45, -0.31, 0.12, 0.1, 0.13, -0.29, -0.45], "images_cell_moment_muB": [0.0, 0.0, 0.0, 0.0, 0.0, 0.0, 0.0]}, {"minimum_eV": -0.45, "height_A": -1.24, "nearest_neighbours_A": {"O": [1.92, 2.3, 2.35], "B": [2.27, 2.46]}}, {"hop": "climbed", "top_eV": 1.24, "images_height_A": [-1.24, -1.51, -1.88, -1.72, -1.86, -1.66], "images_eV": [-0.45, 0.02, 1.24, 0.13, 0.03, 0.03], "images_cell_moment_muB": [0.0, 0.0, 2.0, 2.0, 4.0, 2.0]}, {"minimum_eV": 0.03, "height_A": -1.66, "nearest_neighbours_A": {"O": [2.26, 2.31, 2.39], "B": [2.43]}}, {"hop": "a copy of another by symmetry", "top_eV": 0.08, "images_height_A": [-1.66, -1.66, -1.72, -1.77, -1.77], "images_eV": [0.03, 0.03, 0.08, 0.0, 0.0], "images_cell_moment_muB": [2.0, 2.0, 4.0, 4.0, 4.0]}, {"minimum_eV": 0.0, "height_A": -1.77, "nearest_neighbours_A": {"O": [2.33, 2.42, 2.42], "B": [2.77, 2.77]}}], "crosses_this_far_from_the_axis_A": 0.6, "higher_paths_tops_eV": [1.65, 1.65]}, "structures": {"about": "Cartesian positions in Å, from r²SCAN+rVV10, of the guest and of 24 of the sheet's atoms about its way.", "cell": [[14.996, 0.0, 0.0], [-7.498, 12.987, 0.0], [0.0, 0.0, 14.0]], "empty": ["O 1.34 -0.77 0.00", "B -1.22 2.17 0.00", "O 0.00 1.54 0.00", "N -1.25 3.62 0.00", "B 1.27 -2.14 0.00", "N 2.51 -2.89 0.00", "B 2.49 -0.03 0.00", "N 3.76 -0.73 0.00", "B 1.22 2.17 0.00", "N 2.46 1.42 0.00", "B 0.00 4.34 0.00", "N 1.25 3.62 0.00", "B 3.76 -2.17 0.00", "B 5.00 0.00 0.00", "B 3.72 2.15 0.00", "B 2.50 4.33 0.00", "N -3.76 -0.73 0.00", "N -2.51 -2.89 0.00", "B -2.49 -0.03 0.00", "O -1.34 -0.77 0.00", "N -2.46 1.42 0.00", "B 0.00 -4.30 0.00", "B -1.27 -2.14 0.00", "N 0.00 -2.84 0.00"], "landing_from_above": ["Zr 0.00 0.46 1.77", "O 1.34 -0.76 0.17", "B -1.22 2.17 -0.03", "O 0.00 1.53 -0.30", "N -1.25 3.61 0.01", "B 1.28 -2.15 0.12", "N 2.51 -2.89 0.05", "B 2.52 -0.02 0.02", "N 3.76 -0.73 -0.03", "B 1.22 2.17 -0.03", "N 2.48 1.42 -0.08", "B 0.00 4.34 0.02", "N 1.25 3.61 0.01", "B 3.76 -2.17 0.01", "B 5.01 0.00 -0.06", "B 3.73 2.15 -0.06", "B 2.50 4.33 0.01", "N -3.76 -0.73 -0.03", "N -2.51 -2.89 0.05", "B -2.52 -0.02 0.02", "O -1.34 -0.76 0.18", "N -2.48 1.42 -0.08", "B 0.00 -4.30 0.09", "B -1.28 -2.15 0.12", "N 0.00 -2.83 0.14"], "deepest_minimum": ["Zr 0.36 -0.43 -1.65", "O 2.15 0.07 -2.16", "B -1.22 2.17 -0.19", "O 0.02 1.54 -0.41", "N -1.25 3.59 -0.04", "B 1.20 -2.19 -0.49", "N 2.47 -2.89 -0.29", "B 2.62 0.11 -0.83", "N 3.76 -0.72 -0.39", "B 1.28 2.20 -0.16", "N 2.49 1.47 -0.19", "B -0.01 4.33 0.06", "N 1.24 3.61 0.09", "B 3.72 -2.16 -0.29", "B 4.98 -0.02 -0.14", "B 3.73 2.16 0.02", "B 2.50 4.32 0.20", "N -3.76 -0.75 0.08", "N -2.54 -2.92 0.23", "B -2.52 -0.05 -0.08", "O -1.35 -0.82 -0.17", "N -2.45 1.39 -0.15", "B -0.02 -4.34 0.10", "B -1.30 -2.24 0.04", "N -0.04 -2.90 -0.03"], "top_of_the_path": ["Zr 0.94 0.48 2.29", "O 1.01 -1.13 1.15", "B -1.22 2.18 0.19", "O 0.03 1.57 0.45", "N -1.24 3.61 0.05", "B 1.18 -2.26 0.45", "N 2.48 -2.89 0.30", "B 2.73 0.20 0.99", "N 3.78 -0.70 0.52", "B 1.28 2.24 0.25", "N 2.51 1.48 0.28", "B 0.01 4.35 -0.03", "N 1.26 3.63 -0.04", "B 3.73 -2.14 0.37", "B 5.01 0.01 0.21", "B 3.76 2.19 0.05", "B 2.51 4.34 -0.15", "N -3.75 -0.73 -0.08", "N -2.52 -2.90 -0.22", "B -2.48 -0.05 -0.01", "O -1.33 -0.79 -0.07", "N -2.44 1.41 0.09", "B -0.01 -4.33 -0.17", "B -1.28 -2.17 -0.11", "N -0.03 -2.89 -0.05"]}, "run_times": ["relaxation with r²SCAN+rVV10 in our DFT code (2 atoms): 4 s on 8 vCPUs (AMD EPYC).", "starting structures, relaxed by the learned potential PET-MAD-S 1.6 (71 atoms): 59 s on 4 vCPUs (AMD EPYC).", "r²SCAN+rVV10 relaxations in our DFT code, with searches for lower electronic states, 10 runs (71 to 72 atoms): 30 to 781 s each on 16 vCPUs (AMD EPYC, AMD EPYC 9755).", "a search for resting places and paths, by the learned potential PET-MAD-S 1.6 (72 atoms): 1,179 s on 8 vCPUs (AMD EPYC).", "r²SCAN+rVV10 climbing elastic band in our DFT code, with a search for lower electronic states at its top, 4 runs (72 atoms): 795 to 3,908 s each on 16 vCPUs (Intel Xeon).", "single points in our DFT code, with searches for lower electronic states, by r²SCAN+rVV10, rev-vdW-DF2, RPBE, 5 runs (1 to 72 atoms): 58 to 905 s each on 16 vCPUs (AMD EPYC, Intel Xeon).", "HSE06+rVV10 single point in our DFT code, started from r²SCAN+rVV10's, with searches for lower electronic states, 3 runs (72 atoms): 25 to 37 s each on one H100.", "single points in our DFT code, with searches for lower electronic states, by r²SCAN+rVV10 (71 atoms): 52 s on 16 vCPUs (AMD EPYC).", "HSE06+rVV10 single point in our DFT code, started from r²SCAN+rVV10's, with searches for lower electronic states, 2 runs (1 to 71 atoms): 20 s each on one H200.", "r²SCAN+rVV10 single points of the free atom in our DFT code, from 2 starts of its spin, with searches for lower electronic states (1 atoms): 683 s on 8 vCPUs (Intel Xeon).", "rev-vdW-DF2 single points of the free atom in our DFT code, from 2 starts of its spin, with searches for lower electronic states (1 atoms): 201 s on 8 vCPUs (AMD EPYC).", "RPBE single points of the free atom in our DFT code, from 2 starts of its spin, with searches for lower electronic states (1 atoms): 250 s on 8 vCPUs (Intel Xeon).", "HSE06+rVV10 single points of the free atom in our DFT code, from 2 starts of its spin, with searches for lower electronic states (1 atoms): 509 s on 8 vCPUs (AMD EPYC).", "r²SCAN+rVV10 relaxation of the solid metal in our DFT code (2 atoms): 24 s on 8 vCPUs (AMD EPYC)."]}